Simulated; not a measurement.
{"formula": "NiAu2Zn2", "space_group": "C2/m", "property": "Mössbauer parameters", "of": {"nucleus": "197Au"}, "method": {"name": "r²SCAN", "program": "dft", "known_error": "Those of linear gold(I) were 11 to 38% too small, and those of square-planar gold(III) up to 1.9 mm/s off, most of all where the measured one is near zero."}, "notes": ["Spin–orbit coupling is left out, which can move the gradients at and beside Au. In our tests it moved some heavy elements' by next to nothing, and Bi's in Bi₂Se₃ by over half."], "caution": "The crystal's structure or ground state is in some doubt; see the notes after the results.", "structure": {"cell": {"a": 9.078, "b": 3.774, "c": 6.03, "beta": 135.15}, "sites": [["Ni", "2a", 0, 0, 0], ["Au", "4i", 0.2132, 0, 0.791], ["Zn", "4i", 0.4099, 0, 0.6201]], "relaxed_in": "r²SCAN", "starting_structure": "a calculated one from the Alexandria database"}, "values": {"sites": {"Au": {"isomer_shift_mm_per_s": null, "quadrupole_splitting_mm_per_s": -0.67, "Vzz_1e21_V_per_m2": -6.32, "asymmetry": 0.18, "Vzz_axis": "at 42° to its shortest bond (to Zn)"}}}, "ground_state": {"method": "r²SCAN", "program": "dft", "energy_above_hull_meV_per_atom": 65, "magnetic_order": "none"}, "notes_on_the_results": {"notes": ["The parameters are for atoms at rest. Velocities are for the γ ray of 77.3 keV. The splitting has the sign of eQVzz, for the ground level's tabulated quadrupole moment Q of +547 mb (Stone, IAEA, INDC(NDS)-0833, 2021).", "At Au the isomer shift comes out as +2.06 mm/s.", "By Löwdin's projections in the DFT code, Au's d orbitals hold 9.76 electrons, and dxy + dx²−y² − (dxz + dyz)/2 − dz² is 0.00, with z along the axis of Vzz. These counts move charge from anions to cations, so they compare only between sites with like neighbours, and to about 0.03 electron. A positive imbalance makes Vzz more positive, but uneven p orbitals, which aren't counted, often outweigh it.", "The isomer shift is against a source in Pt, from the density at the nucleus by a straight line that is fitted to the measured shifts of 12 sites. It misses those by nearly a fifth of their range, so the shift isn't given as a value.", "The remaining notes are on the crystal's structure and ground state.", "The crystal's relaxation moved far from the starting structure."]}, "run_times": {"this_property": ["r²SCAN single point with electric field gradients (5 atoms, 5,400 k-points): 67 s on 4 vCPUs (Intel Xeon).", "r²SCAN single point with electric field gradients on a coarser k-mesh as a check (5 atoms, 2,640 k-points): 58 s on 4 vCPUs (Intel Xeon).", "r²SCAN single point (5 atoms, 1,215 k-points): 32 s on 4 vCPUs (AMD EPYC).", "Together these used 10 vCPU-minutes."]}}